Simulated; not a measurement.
{"material": "amorphous Ti₃₁Zr₂₈Hf₂₆La₁₅ oxide", "family": "amorphous high-κ oxides", "design": {"base": "Hf", "second": "La", "second_percent": 15, "third": "Zr", "third_percent": 28, "fourth": "Ti", "fourth_percent": 31, "nitrogen": 0}, "nominal_atomic_percent": {"Hf": 8.89, "La": 5.13, "O": 65.81, "Ti": 10.6, "Zr": 9.57}, "method": "One cell of this glass, which learned potentials quenched from the melt and DFT then relaxed. One cell's values scatter about the glass's. Springs kept the hot anions from pairing. So fast a quench leaves more disorder than a real glass has, and the composition may really crystallise or unmix. VASP then calculated the cells in r²SCAN+rVV10 at one k-point, without spin. A cell counts as relaxed if no force is over 0.15 eV/Å. A learned potential proposes how the ions follow a strain or a field, and directions in which it slides are pinned. That can leave one cell's modulus a fifth too high. The moduli are Voigt's averages, an upper bound. Neighbours are counted within 1.32 times the cation's usual distance to its three nearest anions, and their means are over the cations. The mean bond length averages each kind of bond's median. The formation energy is from the elements' crystals and molecules, whose runs had their own cutoff and k-meshes, with no correction. The electrons' responses are plain r²SCAN's. The spectrum is of independent electrons on a finer mesh, with the empty bands raised by HSE06's shift. Tauc's line is fitted where α is 30,000 to 200,000 per cm, and no gap is given where it ends well below the cells' lowest transitions. The index is at 633 nm, from ε∞ in a finite field, with that spectrum's dispersion.", "check_against_measurements": {"summary": "Against measurements on dense films and bulk glasses of oxides and oxynitrides, this method's mean error, and its root-mean-square error in a change, were: density 1% low and 5% (45 cases); Young's modulus 18% low and 21% (29 cases); index 1% high and 3% (34 cases); dielectric constant κ 3% low and 37% (76 cases); Tauc gap 13% low and 23% (31 cases, and 1 with no value). Over amorphous materials of all sorts, they were 1% high and 2% for 50 bond lengths, and 1% high and 13% for 53 coordination numbers. No formation energy or thermal conductivity was compared.", "properties": {"density": {"bar": "met", "least_change_taken_as_resolved": "12%"}, "Young's modulus": {"bar": "missed, with an error in a change of 21% (23% among films), against a bar of 11% and 64% for predicting no change", "least_change_taken_as_resolved": "26%"}, "refractive index": {"bar": "missed, with an error in a change of 4.1% among films, against a bar of 3.5% and 19% for predicting no change", "least_change_taken_as_resolved": "7%"}, "dielectric constant κ": {"bar": "missed, with an error in a change of 37% (45% among films), against a bar of 15% and 90% for predicting no change", "least_change_taken_as_resolved": "57%"}, "Tauc gap": {"bar": "missed, with an error in a change of 23%, against a bar of 9% and 39% for predicting no change", "least_change_taken_as_resolved": "26%"}, "mean bond length": {"bar": "missed, with an error in a change of 2.7% among films, against a bar of 2% and 22% for predicting no change", "least_change_taken_as_resolved": "4%"}, "mean coordination number": {"bar": "missed, with an error in a change of 13% (15% among films), against a bar of 10% and 69% for predicting no change", "least_change_taken_as_resolved": "17%"}}}, "atoms_in_the_cell": {"Hf": 9, "La": 6, "O": 67, "Ti": 10, "Zr": 10}, "density_g_per_cm3": 6.13, "youngs_modulus_gpa": 106.749, "mean_coordination": 6.314, "mean_bond_length_angstrom": 2.148, "formation_energy_ev_per_atom": -3.61, "bulk_modulus_gpa": 109.344, "shear_modulus_gpa": 39.912, "failures": [], "structure_from_the_learned_potential": {"cubic_cell_side_angstrom": 10.968, "positions_angstrom": {"Hf": [[8.613, 2.749, 7.967], [6.264, 4.761, 8.703], [9.229, 3.814, 0.02], [3.703, 10.33, 9.847], [3.308, 5.302, 9.649], [8.213, 2.519, 3.315], [8.822, 6.589, 8.39], [1.032, 5.716, 4.108], [9.748, 10.116, 7.036]], "La": [[0.334, 0.927, 10.459], [0.925, 9.037, 1.887], [2.04, 8.676, 5.578], [6.858, 8.109, 6.022], [3.769, 2.6, 6.854], [7.202, 5.806, 2.796]], "O": [[1.207, 6.622, 2.177], [8.088, 5.083, 9.78], [7.825, 4.584, 7.28], [3.406, 8.7, 2.152], [8.538, 0.887, 2.062], [4.386, 8.086, 6.337], [6.289, 2.482, 2.413], [6.107, 10.56, 6.441], [5.997, 6.272, 4.853], [1.394, 2.668, 6.801], [1.905, 6.511, 8.697], [9.488, 2.847, 6.227], [7.863, 4.106, 4.543], [6.485, 2.513, 8.116], [5.107, 0.827, 10.785], [8.9, 6.74, 6.157], [10.224, 5.259, 7.815], [1.238, 4.19, 2.652], [4.665, 4.984, 7.467], [4.715, 10.923, 2.787], [10.539, 10.24, 8.95], [4.066, 4.064, 4.87], [10.062, 2.751, 9.323], [6.735, 6.793, 8.173], [4.67, 1.738, 4.595], [5.606, 7.431, 2.068], [7.565, 10.795, 10.003], [1.929, 9.455, 10.487], [5.119, 6.269, 9.948], [4.385, 0.588, 8.126], [8.423, 0.726, 7.595], [2.536, 3.911, 8.446], [1.738, 10.032, 3.814], [10.168, 10.019, 0.541], [8.017, 7.8, 3.493], [7.561, 7.822, 10.539], [1.694, 2.049, 4.266], [0.122, 4.401, 5.409], [4.84, 4.886, 2.39], [0.267, 8.624, 7.077], [10.962, 0.406, 6.029], [2.041, 5.935, 6.037], [10.711, 2.656, 0.989], [9.97, 9.217, 3.147], [8.821, 9.364, 5.374], [9.753, 5.856, 3.971], [4.863, 9.023, 0.016], [4.841, 3.752, 9.977], [3.665, 10.629, 5.493], [2.721, 6.3, 0.347], [6.198, 9.443, 3.98], [2.328, 3.912, 0.037], [5.493, 9.389, 8.628], [7.411, 0.798, 4.347], [7.752, 2.423, 10.573], [0.486, 7.623, 4.408], [3.065, 6.575, 3.991], [2.801, 9.477, 8.079], [10.216, 7.599, 9.615], [6.982, 9.939, 1.516], [2.635, 1.116, 10.131], [8.466, 8.757, 8.043], [10.202, 2.22, 3.737], [10.643, 5.298, 0.152], [1.451, 0.829, 1.88], [8.478, 3.953, 1.881], [3.557, 2.396, 2.156]], "Ti": [[4.747, 3.245, 3.231], [9.594, 7.75, 4.435], [5.225, 9.238, 1.968], [1.194, 5.172, 0.986], [5.714, 0.165, 4.617], [4.331, 9.851, 7.018], [0.209, 2.106, 5.549], [0.64, 2.374, 2.56], [5.972, 7.887, 9.769], [9.17, 4.846, 5.651]], "Zr": [[4.259, 5.906, 5.628], [1.084, 4.745, 7.341], [1.028, 8.365, 8.948], [8.99, 9.293, 10.138], [8.174, 10.043, 3.201], [2.898, 0.593, 3.51], [6.524, 0.452, 8.365], [3.711, 6.698, 2.099], [6.994, 1.002, 0.723], [3.762, 2.455, 0.1]]}}, "structure_relaxed_by_dft": {"cubic_cell_side_angstrom": 10.992, "positions_angstrom": {"Hf": [[8.628, 2.765, 8.008], [6.27, 4.775, 8.714], [9.249, 3.813, 0.024], [3.704, 10.358, 9.863], [3.311, 5.324, 9.661], [8.23, 2.517, 3.303], [8.84, 6.603, 8.411], [1.037, 5.734, 4.115], [9.762, 10.158, 7.053]], "La": [[0.346, 0.932, 10.497], [0.938, 9.066, 1.893], [2.05, 8.696, 5.588], [6.89, 8.138, 6.047], [3.782, 2.621, 6.874], [7.213, 5.815, 2.843]], "O": [[1.211, 6.626, 2.178], [8.103, 5.055, 9.778], [7.836, 4.593, 7.279], [3.422, 8.698, 2.146], [8.558, 0.88, 2.075], [4.39, 8.097, 6.348], [6.298, 2.475, 2.418], [6.122, 10.592, 6.46], [6.022, 6.284, 4.895], [1.415, 2.72, 6.777], [1.907, 6.534, 8.705], [9.524, 2.865, 6.276], [7.897, 4.091, 4.561], [6.499, 2.534, 8.157], [5.135, 0.839, 10.771], [8.923, 6.745, 6.187], [10.238, 5.262, 7.861], [1.241, 4.197, 2.677], [4.653, 5.001, 7.493], [4.727, 10.933, 2.772], [10.553, 10.279, 8.973], [4.101, 4.069, 4.891], [10.084, 2.749, 9.365], [6.754, 6.808, 8.184], [4.669, 1.731, 4.583], [5.619, 7.436, 2.066], [7.583, 10.796, 10.031], [1.936, 9.482, 10.511], [5.128, 6.296, 9.96], [4.387, 0.587, 8.133], [8.433, 0.741, 7.63], [2.521, 3.918, 8.485], [1.754, 10.053, 3.814], [10.191, 10.045, 0.542], [8.01, 7.832, 3.521], [7.6, 7.819, 10.524], [1.691, 2.036, 4.276], [0.1, 4.446, 5.428], [4.846, 4.885, 2.391], [0.274, 8.684, 7.092], [10.975, 0.446, 6.062], [2.051, 5.95, 6.042], [10.731, 2.674, 1.009], [9.974, 9.186, 3.123], [8.861, 9.406, 5.372], [9.749, 5.886, 3.974], [4.884, 9.051, 0.004], [4.844, 3.778, 9.98], [3.69, 10.646, 5.494], [2.723, 6.308, 0.346], [6.203, 9.472, 3.999], [2.351, 3.926, 0.053], [5.507, 9.413, 8.637], [7.419, 0.811, 4.35], [7.784, 2.403, 10.612], [0.487, 7.641, 4.416], [3.068, 6.562, 3.986], [2.813, 9.496, 8.101], [10.244, 7.623, 9.613], [6.995, 9.944, 1.527], [2.656, 1.117, 10.173], [8.488, 8.79, 8.047], [10.223, 2.244, 3.749], [10.666, 5.302, 0.151], [1.455, 0.829, 1.886], [8.473, 3.969, 1.881], [3.558, 2.4, 2.164]], "Ti": [[4.761, 3.239, 3.242], [9.614, 7.752, 4.434], [5.23, 9.237, 1.956], [1.191, 5.16, 0.999], [5.729, 0.161, 4.629], [4.348, 9.877, 7.029], [0.202, 2.138, 5.554], [0.651, 2.37, 2.575], [5.995, 7.908, 9.778], [9.167, 4.845, 5.687]], "Zr": [[4.266, 5.925, 5.648], [1.082, 4.776, 7.363], [1.038, 8.401, 8.961], [9.023, 9.312, 10.156], [8.188, 10.051, 3.218], [2.922, 0.597, 3.519], [6.53, 0.463, 8.402], [3.718, 6.688, 2.092], [7.012, 0.971, 0.725], [3.792, 2.472, 0.102]]}}, "run_times": ["melt and quench on the learned potential PET-MAD-S 1.6 (with VASP's single points, to correct its pressure), 6 runs (97 to 102 atoms): 6,197 to 8,776 s each on 4 vCPUs (AMD EPYC, Intel Xeon).", "r²SCAN+rVV10 relaxation in VASP, 6 runs (97 to 102 atoms): 475 to 2,487 s each on 16 vCPUs (AMD EPYC, Intel Xeon).", "r²SCAN response to a field in VASP, 4 runs (97 to 102 atoms): 2,515 to 4,021 s each on 16 vCPUs (AMD EPYC, Intel Xeon).", "r²SCAN+rVV10 force constants in VASP, 4 runs (97 to 102 atoms): 973 to 1,687 s each on 16 vCPUs (AMD EPYC).", "r²SCAN+rVV10 elastic constants in VASP, 6 runs (97 to 102 atoms): 878 to 4,073 s each on 16 vCPUs (AMD EPYC, Intel Xeon).", "HSE06 levels in VASP, 4 runs (97 to 102 atoms): 390 to 550 s each on 16 vCPUs (AMD EPYC, Intel Xeon).", "r²SCAN optical spectrum in VASP, 4 runs (97 to 102 atoms): 934 to 1,312 s each on 16 vCPUs (AMD EPYC, Intel Xeon)."]}